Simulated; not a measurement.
{"formula": "RbThBS4", "space_group": "P2_1/m", "property": "refractive index and optical absorption", "method": {"name": "r²SCAN by independent particles, moved to HSE06's gap, without excitons, local fields, phonons or spin–orbit coupling", "program": "dft", "known_error": "In our tests on 54 crystals with direct gaps over 1.2 eV, it missed the refractive index measured below the gap by 3% on average, while Abbe numbers were about a quarter too high, and absorption near the edge was often only half the measured."}, "notes": ["Local fields, which are strong in a molecule or a molecular ion, would lower the index most along its bonds, and can halve the birefringence.", "The onsets share the error of HSE06's gap. In our tests on 150 semiconductors to which it gave 1 to 4 eV, HSE06 missed the measured gap by 0.3 eV on average, and was up to about 1 eV too narrow in ionic ones.", "Coordinates of k are in the reciprocal axes of the conventional cell.", "The remaining notes are on the crystal's structure and ground state.", "The gap in r²SCAN is typically 20 to 30% too narrow, by our tests."], "values": {"refractive_index_at_long_wavelengths": 2.27, "electronic_permittivity": 5.16, "refractive_index_at_589_nm": 2.38, "refractive_index_at_589_nm_by_polarisation": {"nearly perpendicular to the ab plane": 2.29, "along b": 2.39, "at 4° from a": 2.45}, "birefringence_at_long_wavelengths": 0.131, "birefringence_at_589_nm": 0.168, "abbe_number": 16, "onset_of_direct_absorption_at_1_per_μm_eV": 3.43, "onset_above_band_gap_eV": 0.24, "onset_of_direct_absorption_at_10_per_μm_eV": 3.9, "direct_absorption_at_589_nm_per_μm": 0, "efficiency_of_an_ideal_solar_cell_0.5_μm_thick_by_direct_absorption_percent": 1.3}, "structure": {"cell": {"a": 6.159, "b": 6.425, "c": 9.112, "beta": 109.33}, "sites": [["Rb", "2e", 0.2228, 0.25, 0.4353], ["Th", "2e", 0.2609, 0.25, 0.9484], ["B", "2e", 0.6969, 0.25, 0.825], ["S", "2e", 0.8784, 0.25, 0.0491], ["S", "2e", 0.8769, 0.25, 0.688], ["S", "4f", 0.5018, 0.5074, 0.2119]], "relaxed_in": "r²SCAN", "starting_structure": "a calculated one from the Alexandria database"}, "ground_state": {"method": "r²SCAN", "program": "dft", "energy_above_hull_meV_per_atom": 15, "magnetic_order": "none"}, "notes_on_the_results": {"notes": ["Every transition is moved up by 0.53 eV, which makes the least direct gap 3.39 eV, as in HSE06. The band gap in HSE06 is 3.19 eV, and without phonons nothing is absorbed between the two.", "The transition across r²SCAN's least direct gap, at a point near k = (0.22, 0, −0.08), is weak: its Kane energy 2|p|²/m is 0.12 eV, as a mean over polarisations. The first transition at that point whose mean Kane energy is 1 eV or more lies 1.41 eV higher.", "Some polarisation reaches 1 per μm at 3.40 eV, and at 3.68 eV all of them do, a spread of 0.28 eV. The first polarisation lies along b and the last at 53° from a, 90° apart.", "Up to 10 eV, the mean ε₂, smoothed by 0.1 eV, has peaks of 6.0 at 4.8 eV and 8.0 at 7.7 eV.", "Sunlight (AM1.5G) offers 1.1 mA/cm² above the band gap of 3.19 eV, of which a film 500 nm thick on a mirror, with no reflection at its front, absorbs 0.5 by direct transitions. With only the radiative loss of a perfect absorber with that gap, a film's efficiency would be 1.3%."]}, "run_times": {"this_property": ["HSE06 single point with band energies (14 atoms, 30 k-points, bands at 8 k-points): 23 s on 16 vCPUs (Intel Xeon).", "r²SCAN single point with independent-particle optics (14 atoms, 60 k-points, 135 bands, k·p interpolation between the k-points): 2.6 min on 4 vCPUs (Intel Xeon).", "r²SCAN single point with independent-particle optics (14 atoms, 60 k-points, 1 k-point for the optics, 52 empty bands): 43 s on 4 vCPUs (Intel Xeon).", "Together these used 19 vCPU-minutes."]}}